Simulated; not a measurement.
{"property": "formation energy and charge levels of a defect in a 2D semiconductor or insulator", "host": "monolayer MoTe₂ (2H)", "formula": "MoTe2", "defect": "Li on a site of Te", "symbol": "Li_Te", "series": ["Atoms on a site of Te, in monolayer MoTe₂, with what is put in changing", "Monolayers with Li on the site of an anion, with the host changing"], "method": "Plane-wave PAW DFT in our DFT code, on a free-standing monolayer that repeats only in its plane, with no symmetry and no vibrations. r²SCAN+rVV10 made 84 rough relaxations in a cell of 36 sites at one k-point, from different sites, remade bonds, random moves and net spins, and from the lowest neutral shapes among 120 relaxations in a learned potential. The search had no starts from the learned potential PET-MAD. In 3,051 other cases its starts gave a neutral form over 0.1 eV (4% of a typical gap) below the other first starts' in 1.0%, and such a form of another defect in 2.4%. That test covered only neutral states. r²SCAN+rVV10 relaxed the lowest few at each charge in the main cell of 108 sites at Γ, and HSE06, which has no dispersion here, relaxed the lowest few of those, and each charge's shape at the next. r²SCAN+rVV10 also tried HSE06's lowest. rev-vdW-DF2 relaxed only r²SCAN+rVV10's lowest, or failing that HSE06's. Each of these three functionals has its own lattice, which is held. Forces were brought under 0.025 eV/Å. The charges from −2 to +2 were tried. The screened hybrid is a single point on HSE06's structure. It is r²SCAN with a share of exact exchange that follows the sheet's calculated screening, from 5% at short range to 100% at long range. Spin–orbit coupling is only in the values that name it, which are single points with any moment along the normal. Each listed charge's lowest state in the main cell was tested by our DFT code's search for lower electronic states. A charged cell is corrected to a lone defect by our own form of the dielectric-slab correction (after Komsa and others, Phys. Rev. X 4, 031044), with r²SCAN+rVV10's static polarisabilities and the far atoms' potentials.", "lab_check_and_known_error": "This kind missed its lab check for levels, sites and ionisation energies, and passed it for the type of doping. The levels were measured by tunnelling in Mo and W dichalcogenides on substrates, while these sheets are free, and are themselves uncertain by 0.1 to 0.35 eV. With spin–orbit shifts added, HSE06's one-electron levels missed 21 measured depths by 0.30 eV on average (14% of the gap, against a mark of 10%), mostly by being shallower, and ordered 87% of clearly different pairs rightly. Its charge transition levels missed 12 by 0.29 eV (15%), the screened hybrid's by 0.27 (14%), and both ordered only 55% rightly. HSE06 had the measured type of doping in 24 of 26 cases, and the site, shape or spin in 10 of 14, some of them measured on thicker crystals, and two hosts' ionisation energies missed by 3% on average. Before doubtful measurements were set aside those were 25 of 29, 10 of 15 and, for three hosts, 6%. No formation energy was checked against a measurement. In r²SCAN+rVV10, and mostly in Mo and W dichalcogenides, a cell about twice as large moved formation energies and levels by 0.02 eV on average (under 1% of the mean energy or gap), though a shallow carrier's can move by 0.2. In that functional VASP repeated 49 formation energies to 0.02 eV on average (0.7% of their mean size), and 99 levels to under 0.01 eV (0.3% of the gap). In 59 cases from across this kind, a search with three times the starts found an HSE06 state that was over 0.1 eV lower (4% of a typical gap) at 10 of 195 charges, by up to 0.85 eV, though at none in a Mo or W dichalcogenide.", "definitions": "A defect counts as named while its guests stay near their sites and no other atom leaves its own by most of a bond. Other defects of the same atoms, such as swaps, weren't searched in full. Charge transition levels are thermodynamic, between the lowest shapes and spins found at each charge, and include the weakly screened energy of charging a sheet in vacuum. Of the band gaps, only the screened hybrid's and G₀W₀'s have that energy too, so a level just beyond another method's edge (a negative depth) can be inside a free sheet's gap. The screened hybrid's depths can be a few tenths of an eV too large, as its gap is mostly wider than G₀W₀'s and lacks spin–orbit coupling. A substrate or a dielectric would narrow the gap, and make donors and acceptors shallower. A carrier spreads over the cell if its mean weight on the outer half of the atoms is over 60% of that on all. A charge that is only such a carrier isn't counted, and a method that doesn't hold a charge has no value for its levels. A defect that is positive at mid-gap acts as a donor, and one that is negative as an acceptor, while a neutral one may still be a deep trap. There two charges are given where a level lies within 0.1 eV, and a neutral defect's spread carrier counts as given up. The screening length is 2π times the in-plane polarisability. One-electron levels are Kohn–Sham eigenvalues above that method's valence band, aligned by the far atoms with no charge correction. They're among the ten bands on either side of the last filled one, less those that spread over the cell. Without spin or spin–orbit coupling each holds two electrons. HSE06's solid reservoirs have r²SCAN+rVV10's cells, which are scaled to its own minimum unless they hold layers, chains or molecules. In a limit that is rich in one of the host's elements, the monolayer sets the other's, and no further compound is considered. A method in which the monolayer is unstable against its elements has no such limits. Heights count from the bent sheet, and nearest atoms are in Å from the defect's middle, with z along the normal. Moments are Hirshfeld's. A small v is a vacancy.", "notes": ["Li_Te(0) has opposed moments in HSE06, which favours them, so it may be a broken-symmetry stand-in for the true spin state. Its largest moment is 0.8 μB there, and 0.7 in r²SCAN+rVV10.", "At the charge +2, r²SCAN+rVV10 didn't hold a further hole at the defect.", "In HSE06 the level to the charge -2 lies well inside the conduction band, and isn't listed."], "host_values": {"lattice_constants_Å": {"HSE06": [3.512], "r²SCAN+rVV10": [3.54], "rev-vdW-DF2": [3.538]}, "bonds_in_HSE06_Å": {"Mo–Te": [2.7]}, "band_gap_eV": {"HSE06": 1.57, "screened hybrid": 1.9, "r²SCAN+rVV10": 1.17, "rev-vdW-DF2": 1.11, "r²SCAN+rVV10 with spin–orbit coupling": 1.04, "G₀W₀ from r²SCAN, on HSE06's structure": 1.67}, "valence_band_from_the_vacuum_eV": {"HSE06": -5.22, "screened hybrid": -5.4, "r²SCAN+rVV10": -5.08, "rev-vdW-DF2": -5.08, "r²SCAN+rVV10 with spin–orbit coupling": -4.95}, "static_screening_length_in_r²SCAN+rVV10_Å": 67.6, "carriers_trapped_by_the_perfect_sheet": {"about": "In the same cells and methods, the sheet with no defect was searched for a pair of holes or of electrons that traps itself, from joined atoms and broken bonds, and in HSE06 for a single carrier, from a few distortions. A positive depth means that they are lower trapped than in the band, and a negative one that the state is metastable. No barrier to trapping was calculated, and none of this was checked against a measurement.", "states": [{"carriers": "an electron", "structure_in_HSE06": "No bond is made or broken. The largest moment is 0.78 μB, on Mo.", "transition": "(0/-1)", "below_the_conduction_band_eV": {"HSE06": -0.06, "screened hybrid": 0.02}}, {"carriers": "two electrons", "structure_in_HSE06": "No bond is made or broken. The largest moment is 0.80 μB, on Mo.", "transition": "(0/-2)", "below_the_conduction_band_eV": {"HSE06": -0.33, "screened hybrid": -0.24}}]}, "formation_energy_eV_per_formula_unit": {"HSE06": -1.0, "r²SCAN+rVV10": -0.66, "rev-vdW-DF2": -0.53}}, "formation_energy_when_neutral_eV": {"from bcc Li and solid Te (P3_121)": {"HSE06": 1.58, "r²SCAN+rVV10": 1.6, "rev-vdW-DF2": 1.58}, "on the two limits": "They are lower bounds, since a guest's own compounds with the host's elements may form first, which can raise them by several eV.", "Mo-rich, with Li from bcc Li": {"HSE06": 1.08, "r²SCAN+rVV10": 1.27, "rev-vdW-DF2": 1.32}, "Te-rich, with Li from bcc Li": {"HSE06": 1.58, "r²SCAN+rVV10": 1.6, "rev-vdW-DF2": 1.58}}, "charge_with_the_Fermi_level_at_mid_gap": {"HSE06": "0", "screened hybrid": "0", "r²SCAN+rVV10": "0", "rev-vdW-DF2": "0"}, "charges_stable_within_the_gap": {"HSE06": [1, 0, -1], "screened hybrid": [1, 0, -1]}, "charge_transition_levels": [{"transition": "(+1/0)", "from_the_vacuum_eV": {"HSE06": -4.89, "screened hybrid": -4.84, "r²SCAN+rVV10": -4.87, "rev-vdW-DF2": -4.79, "r²SCAN+rVV10 with spin–orbit coupling": -4.85}, "above_the_valence_band_eV": {"HSE06": 0.33, "screened hybrid": 0.56, "r²SCAN+rVV10": 0.2, "rev-vdW-DF2": 0.29, "r²SCAN+rVV10 with spin–orbit coupling": 0.1}, "below_the_conduction_band_eV": {"HSE06": 1.24, "screened hybrid": 1.34, "r²SCAN+rVV10": 0.97, "rev-vdW-DF2": 0.82, "r²SCAN+rVV10 with spin–orbit coupling": 0.94}}, {"transition": "(0/-1)", "from_the_vacuum_eV": {"HSE06": -4.19, "screened hybrid": -4.13, "r²SCAN+rVV10": -4.17, "rev-vdW-DF2": -4.09, "r²SCAN+rVV10 with spin–orbit coupling": -4.15}, "above_the_valence_band_eV": {"HSE06": 1.02, "screened hybrid": 1.27, "r²SCAN+rVV10": 0.91, "rev-vdW-DF2": 0.99, "r²SCAN+rVV10 with spin–orbit coupling": 0.8}, "below_the_conduction_band_eV": {"HSE06": 0.55, "screened hybrid": 0.64, "r²SCAN+rVV10": 0.27, "rev-vdW-DF2": 0.12, "r²SCAN+rVV10 with spin–orbit coupling": 0.24}}], "agreement_of_the_methods": "HSE06, r²SCAN+rVV10 and rev-vdW-DF2 agree on the sign of the formation energy from the elements, and span 0.02 eV, or 1% of the largest. HSE06, screened hybrid, r²SCAN+rVV10 and rev-vdW-DF2 agree on its charge at mid-gap. From the vacuum, the 4 functionals' (+1/0) levels span 0.10 eV, or 6% of HSE06's gap. From the vacuum, the 4 functionals' (0/-1) levels span 0.10 eV, or 6% of HSE06's gap.", "states": [{"charge": 1, "method": "HSE06", "net_spin_μB": 0, "structure": "One Li lies 0.54 Å outwards from a site of Te, with 3 Mo at 3.04 Å.", "Bader_charges_e": ["Li +0.90"], "one_electron_levels_in_the_gap_eV": {"HSE06": ["1.07 (×2): empty, 68% on Mo, 28% on Te"], "r²SCAN+rVV10 with spin–orbit coupling": ["0.58 (×4): empty"]}, "charge_correction_eV": 0.69, "nearest_atoms": ["Li 0.00 0.00 2.25", "Mo -1.64 0.95 -0.14", "Mo -0.01 -1.88 -0.15", "Mo 1.62 0.95 -0.14", "Te 1.68 -2.92 1.71", "Te 3.37 0.00 1.71", "Te -3.39 0.00 1.71", "Te -1.70 2.93 1.71", "Te 1.68 2.93 1.71", "Te -1.70 -2.92 1.71", "Te -0.01 0.01 -2.03"]}, {"charge": 0, "method": "HSE06", "net_spin_μB": 1, "structure": "One Li lies 0.38 Å outwards and 0.21 Å sideways from a site of Te, with 3 Mo at 2.93 (×2) and 3.04 Å.", "largest_moments_μB": ["Mo 0.78", "Mo 0.78", "Mo -0.47", "Mo -0.20", "Mo -0.06", "Mo -0.06"], "Bader_charges_e": ["Li +0.89"], "one_electron_levels_in_the_gap_eV": {"HSE06": ["0.16: up, filled, 64% on Mo, 33% on Te", "1.30: up, empty, 70% on Mo, 25% on Te, 5% on Li", "1.27: down, empty, 69% on Mo, 25% on Te, 6% on Li", "1.49: down, empty, 65% on Mo, 31% on Te"], "r²SCAN+rVV10 with spin–orbit coupling": ["0.17: filled", "0.78: empty", "0.81: empty", "0.96: empty"]}, "nearest_atoms": ["Li 0.00 0.00 2.08", "Mo 1.81 1.04 -0.13", "Mo -1.49 1.14 -0.17", "Mo 0.24 -1.86 -0.17", "Te -1.50 -2.84 1.69", "Te -3.21 0.12 1.69", "Te 1.86 3.04 1.71", "Te 3.56 0.09 1.71", "Te -1.52 3.07 1.72", "Te 1.90 -2.85 1.72", "Te 0.16 0.09 -2.00"]}, {"charge": -1, "method": "HSE06", "net_spin_μB": 2, "structure": "One Li lies 0.25 Å outwards from a site of Te, with 3 Mo at 2.90 (×2) and 2.91 Å.", "largest_moments_μB": ["Mo 0.81", "Mo 0.81", "Mo 0.81", "Mo -0.22", "Mo -0.22", "Mo -0.22"], "Bader_charges_e": ["Li +0.88"], "one_electron_levels_in_the_gap_eV": {"HSE06": ["0.30 (×2): up, filled, 66% on Mo, 30% on Te"], "r²SCAN+rVV10 with spin–orbit coupling": ["0.31: filled", "0.35: filled"]}, "charge_correction_eV": 0.62, "nearest_atoms": ["Li 0.00 0.00 1.95", "Mo -1.71 1.02 -0.17", "Mo 1.72 1.01 -0.17", "Mo 0.00 -1.96 -0.17", "Te -1.70 -2.92 1.70", "Te 1.71 -2.92 1.70", "Te 1.70 2.97 1.71", "Te -3.40 0.02 1.71", "Te -1.70 2.97 1.71", "Te 3.40 0.02 1.71", "Te 0.00 0.02 -1.97"], "next_states_found": [{"higher_by_eV": {"HSE06": 0.18}, "net_spin_μB": 0, "structure": "One Li lies 0.24 Å outwards from a site of Te, with 3 Mo at 2.89 (×2) and 2.92 Å. Its moments are opposed (a broken-symmetry state), so this isn't a true gap between multiplets."}, {"higher_by_eV": {"HSE06": 0.33}, "net_spin_μB": 0, "structure": "One Li lies 0.26 Å outwards and 0.21 Å sideways from a site of Te, with 3 Mo at 2.82 and 2.91 (×2) Å. Of the host's atoms, these have drawn together: Mo–Mo from 3.51 to 3.03 Å."}]}], "lowest_neutral_shapes_of_the_search": [{"method": "r²SCAN+rVV10, roughly, in the small cell", "above_the_lowest_eV": 0.0, "net_spin_μB": 1, "structure": "One Li lies 0.40 Å outwards and 0.29 Å sideways from a site of Te, with 3 Mo at 2.94 (×2) and 3.11 Å."}, {"method": "r²SCAN+rVV10, roughly, in the small cell", "above_the_lowest_eV": 1.37, "net_spin_μB": 1, "structure": "One Te lies 0.06 Å along the normal and 1.23 Å sideways from a site of Mo, with 3 Mo at 2.60 (×2) and 2.82 Å and 1 Li at 2.91 Å. From it, that site's other neighbours are 4 Te at 3.54 (×2) and 3.58 (×2) Å. One Mo lies in the sheet's middle plane, in a hollow, with 2 Mo at 2.68 Å and 7 Te at 2.72 (×4), 2.82 and 2.87 (×2) Å. One Li lies 0.66 Å outwards and 0.65 Å sideways from a site of Te, with 2 Mo at 2.90 and 2.94 Å and 3 Te at 2.91, 3.09 and 3.13 Å. A site of Te is empty, and around it Mo–Mo is 2.77 Å, against 3.54 Å in the perfect sheet. Of the host's atoms, these have drawn together: Mo–Mo from 3.54 to 2.77 Å, Mo–Mo from 3.54 to 3.11 Å and Mo–Mo from 3.54 to 3.12 Å."}], "run_times": ["r²SCAN+rVV10 single point in our DFT code (36 atoms): 14 s on 4 vCPUs (AMD EPYC).", "r²SCAN+rVV10 rough relaxations of the search, up to eight in turn, in our DFT code, 22 runs (36 atoms): 49 to 3,694 s each on 4 vCPUs (AMD EPYC 9755).", "relaxations with a learned potential, and not DFT (36 atoms): 2 s on one shared H100.", "r²SCAN+rVV10 single point in our DFT code, 6 runs (108 atoms): 43 to 281 s each on 16 vCPUs (AMD EPYC, AMD EPYC 9755).", "r²SCAN+rVV10 relaxation in our DFT code, 10 runs (108 atoms): 202 to 550 s each on 16 vCPUs (AMD EPYC 9755, Intel Xeon 6975P-C).", "HSE06 single point in our DFT code (108 atoms): 14 s on one H100.", "HSE06 relaxation in our DFT code, 13 runs (108 atoms): 14 to 31 s each on one H100.", "HSE06 search for a lower electronic state in our DFT code, 4 runs (108 atoms): 53 to 89 s each on one H100.", "r²SCAN+rVV10 search for a lower electronic state in our DFT code, 5 runs (108 atoms): 629 to 2,715 s each on 16 vCPUs (AMD EPYC 9755).", "screened hybrid single point in our DFT code (108 atoms): 31 s on one H200.", "screened hybrid single point with a search for a lower electronic state in our DFT code, 4 runs (108 atoms): 49 to 198 s each on one H100.", "rev-vdW-DF2 single point in our DFT code (108 atoms): 26 s on 16 vCPUs (AMD EPYC).", "rev-vdW-DF2 relaxation with a search for a lower electronic state in our DFT code, 4 runs (108 atoms): 146 to 482 s each on 16 vCPUs (AMD EPYC 9755, Intel Xeon 6975P-C).", "r²SCAN+rVV10 spin–orbit single point in our DFT code (108 atoms): 15 s on one H200.", "r²SCAN+rVV10 spin–orbit single point with a search for a lower electronic state in our DFT code, 4 runs (108 atoms): 24 to 72 s each on one H100."]}